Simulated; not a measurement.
{"formula": "ScTaO4", "space_group": "P2/c", "property": "large polarons", "method": {"name": "r²SCAN, by Fröhlich's model and Feynman's solution of it, from the band masses, the Born charges and the vibrations at Γ", "program": "dft", "known_error": "In our tests on six simple semiconductors and halides, the electrons' coupling lay within 20% of the value that follows from measurements in five (listed by Devreese, arXiv:cond-mat/0004497) and was half of it in CuCl (whose measured phonon we took from memory), and holes, edges of d or f bands and compounds of Pb, Bi or Po weren't tested."}, "notes": ["Spin–orbit coupling is left out. Where the edge is made of the p, d or f levels of Ta, it can change a mass severalfold, and the other values change with the mass.", "Masses are in electron masses, at the polar phonons' energy from each band edge, and α is the Fröhlich coupling. The model leaves out short-range forces, which can trap a carrier whatever its α.", "Here k is in the reciprocal vectors of the cell that is given.", "The remaining notes are on the crystal's structure and ground state.", "In a wide-gap oxide of Ti, V, Nb, Ta, Mo or W, the gap in r²SCAN is typically 0 to 15% below the measured edge of absorption, by our tests."], "caution": "The crystal's structure or ground state is in some doubt; see the notes after the results.", "values": {"electron_frohlich_coupling": null, "electron_polaron_binding_meV": null, "electron_polaron_mass_m_e": null, "hole_frohlich_coupling": null, "hole_polaron_binding_meV": null, "hole_polaron_mass_m_e": null, "mean_longitudinal_polar_phonon_meV": 85}, "structure": {"cell": {"a": 4.807, "b": 5.69, "c": 5.11, "beta": 91.42}, "sites": [["Sc", "2e", 0, 0.1771, 0.25], ["Ta", "2f", 0.5, 0.6778, 0.25], ["O", "4g", 0.2358, 0.1159, 0.5944], ["O", "4g", 0.2824, 0.3932, 0.0646]], "relaxed_in": "r²SCAN", "starting_structure": "a calculated one from the Materials Project"}, "ground_state": {"method": "r²SCAN", "program": "dft", "energy_above_hull_meV_per_atom": 0, "magnetic_order": "none"}, "notes_on_the_results": {"notes": ["ε∞ is 4.66 and ε₀ is 22.2, and 1/ε∞ − 1/ε₀, as a mean over directions, is 0.169. The longitudinal polar modes that screen most lie between 55 and 103 meV.", "Electrons, at a point near k = (0, 0.07, 0): the conductivity mass is 2.5, and α uses ⟨√m⟩² = 2.9. Summed over the polar modes, α is 3.69, and with a mean phonon of 85 meV the length √(ħ/2mω) is 3.9 Å. The polaron is bound by 332 meV, and its mass is 5.8. So heavy a carrier, with so short a length, may really be a small polaron, which this model doesn't describe. None of these numbers for the electrons counts as a value, since in r²SCAN another valley, or a flat stretch of the band, lies within 0.05 eV of their edge, and the model leaves that out.", "Holes, at Γ: the conductivity mass is 3.0, and α uses ⟨√m⟩² = 4.1. Summed over the polar modes, α is 4.39, and with a mean phonon of 85 meV the length √(ħ/2mω) is 3.3 Å. The polaron is bound by 400 meV, and its mass is 11. With the band's anisotropy, the coupling is taken to add to the polaron's mass as α = 4.94 would in a round band. By direction and band, the masses run from about 2.3 to 12 or more, so one mass stands for them only roughly. So heavy a carrier, with so short a length, may really be a small polaron, which this model doesn't describe. None of these numbers for the holes counts as a value, since in r²SCAN another valley, or a flat stretch of the band, lies within 0.05 eV of their edge, and the model leaves that out.", "The remaining notes are on the crystal's structure and ground state.", "Learned potentials relaxed some other structures of this formula and put them higher, and DFT didn't calculate them, so one may still be lower."]}, "run_times": {"this_property": ["r²SCAN DFPT Γ-point phonons, permittivity and Born charges with their ground state (12 atoms, 72 k-points, 288-point k-mesh for the field's response in a reduced basis): 3.2 min on 16 vCPUs (AMD EPYC).", "r²SCAN single point with band energies (12 atoms, 72 k-points, bands at 197 k-points): 6 s on 16 vCPUs (AMD EPYC).", "r²SCAN single point with band energies, 8 runs (12 atoms, 72 k-points): from 4 s (bands at 1 k-point) to 15 s (bands at 20 k-points) on 4 vCPUs, summing to 77 s.", "Together these used 58 vCPU-minutes."]}}